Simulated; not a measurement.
{"formula": "NaBS2", "space_group": "R-3c", "property": "Seebeck coefficient against doping and temperature", "of": {"carriers": "electrons"}, "method": {"name": "Boltzmann equation at a constant relaxation time, on r²SCAN's bands with spin–orbit coupling", "program": "The DFT code and BoltzTraP2 26.3.1", "known_error": "In our only tests with gaps over 1 eV in r²SCAN, on three oxides and TiCoSb, whose gaps reach 2.2 eV, it fell short of all 14 measured coefficients, typically by a third."}, "notes": ["BoltzTraP2 interpolated the bands from 110 k-points that symmetry leaves distinct, and misses further points near the edges by about 2 meV.", "Each mass is that of one parabolic band with as many electrons and the same conductivity or Seebeck coefficient.", "The values without an axis are for grains of all orientations side by side.", "While one sign of carrier conducts, the coefficient depends on how the relaxation time changes with energy, and not on its length. The second set of values has scattering in proportion to the density of states, which in doped crystals missed measurements by more, nearly always falling short, and sometimes had the wrong sign.", "The highest power factor is sought among the dopings of 10¹⁷ to 10²¹ per cm³ that give the coefficient the carriers' own sign, and leave the Fermi level within 0.5 eV of the gap.", "Doping only moves the Fermi level in the static crystal's bands, which is crude at 10²¹ per cm³. Phonon drag and polarons are left out, and whether the crystal can be so doped or so heated isn't calculated.", "The remaining notes are on the crystal's structure and ground state.", "The gap in r²SCAN is typically 20 to 30% too narrow, by our tests."], "values": {"net_doping_per_cm3": [1e+18, 1e+19, 1e+20, 1e+21], "seebeck_coefficient_microvolt_per_K": {"300 K": [-722, -524, -325, -125], "600 K": [-762, -564, -365, -162], "900 K": [-784, -585, -386, -184]}, "seebeck_coefficient_with_scattering_by_density_of_states_microvolt_per_K": {"300 K": [-720, -522, -326, -139], "600 K": [-776, -577, -379, -178], "900 K": [-796, -598, -399, -196]}, "seebeck_coefficient_by_axis_microvolt_per_K": {"a": {"300 K": [-720, -521, -323, -122], "600 K": [-759, -561, -362, -159], "900 K": [-778, -580, -381, -178]}, "c": {"300 K": [-731, -533, -334, -133], "600 K": [-772, -574, -375, -172], "900 K": [-800, -602, -403, -203]}}, "conductivity_over_relaxation_time_1e18_per_ohm_m_s": {"300 K": [0.011, 0.11, 1.1, 10], "600 K": [0.0093, 0.093, 0.93, 8.6], "900 K": [0.008, 0.08, 0.79, 7.4]}, "conductivity_over_relaxation_time_by_axis_1e18_per_ohm_m_s": {"a": {"300 K": [0.013, 0.13, 1.3, 12], "600 K": [0.011, 0.11, 1.1, 9.8], "900 K": [0.0091, 0.091, 0.9, 8.3]}, "c": {"300 K": [0.0073, 0.073, 0.72, 6.9], "600 K": [0.0065, 0.065, 0.64, 6.2], "900 K": [0.0059, 0.059, 0.59, 5.6]}}, "fermi_level_above_the_conduction_band_bottom_eV": {"300 K": [-0.17, -0.1, -0.04, 0.03], "600 K": [-0.37, -0.25, -0.13, 0.01], "900 K": [-0.59, -0.41, -0.23, -0.03]}, "conductivity_mass_in_electron_masses": {"300 K": [2.5, 2.5, 2.5, 2.8], "600 K": [3.0, 3.0, 3.0, 3.3], "900 K": [3.5, 3.5, 3.5, 3.8]}, "seebeck_mass_in_electron_masses": {"300 K": [5.9, 5.9, 5.8, 4.7], "600 K": [4.0, 4.0, 3.9, 3.4], "900 K": [3.2, 3.2, 3.1, 2.8]}, "highest_power_factor_over_relaxation_time_1e10_W_per_m_K2_s": {"300 K": 19, "600 K": 23, "900 K": 25}, "doping_at_that_power_factor_per_cm3": {"300 K": 5e+20, "600 K": 7e+20, "900 K": 9e+20}, "seebeck_coefficient_at_that_power_factor_microvolt_per_K": {"300 K": -186, "600 K": -193, "900 K": -191}, "gap_of_these_bands_eV": 2.84}, "structure": {"cell": {"a": 15.09, "c": 7.475}, "sites": [["Na", "18e", 0.4624, 0, 0.25], ["B", "18e", 0.1182, 0, 0.25], ["S", "18e", 0.2354, 0, 0.25], ["S", "18e", 0.8764, 0, 0.25]], "relaxed_in": "r²SCAN", "starting_structure": "a measured one from the Crystallography Open Database"}, "ground_state": {"method": "r²SCAN", "program": "dft", "energy_above_hull_meV_per_atom": 3, "magnetic_order": "none"}, "notes_on_the_results": {"notes": ["The bands have a gap of 2.84 eV, against a gap of 2.84 eV without spin–orbit coupling.", "Within 0.3 eV of their bottom, the conduction bands have minima at Γ (one valley, shared by 2 bands) and at a point near k = (0.35, 0.02, 0.33) (6 valleys, 0.29 eV higher). Here k is in the reciprocal axes of the conventional cell. Valleys with a barrier of under 15 meV between them count as one."]}, "run_times": {"this_property": ["r²SCAN+SOC single point with band energies, 3 runs (24 atoms, 3×3×3 k-mesh): from 16 s (bands at 14 k-points) to 71 s (bands at 84 k-points) on 16 vCPUs (AMD EPYC), summing to 1.9 min.", "BoltzTraP2, band interpolation and Boltzmann transport (24 atoms, 12 bands, 110 irreducible k-points): 3 s on 4 vCPUs (Intel Xeon).", "BoltzTraP2, band interpolation and search for valleys (24 atoms, 12 bands, 110 irreducible k-points): 2 s on 4 vCPUs (Intel Xeon).", "Together these used 31 vCPU-minutes."]}}